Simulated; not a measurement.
{"material": "amorphous SiO₂/largely crystalline HfO₂ with an oxide layer of 75% Po and 25% Ga", "family": "dipole layers between amorphous silica and largely crystalline hafnia", "design": {"dopant": "Po", "codopant": "Ga", "share": 25}, "added_cations_1e14_per_cm2": {"Ga": 1.81, "Po": 5.44}, "method": "Learned potentials made this structure. NEP89 quenched the two films, and PET-MAD relaxed them, and then, with every mass set to 25 u, melted the middle of the stack at 5000 K, held it at 3200 K for 4.5 ps, cooled it to 1400 K in 9 ps and then to 100 K, and relaxed it. r²SCAN at 500 eV (PAW, Γ point, dipole correction) then relaxed it for up to 12 steps, towards 0.12 eV/Å. Atoms tagged 0 stayed where the potentials put them, and those tagged 2 moved as one body. The undoped stacks' and crystalline oxides' values were calculated beforehand in the DFT code, with the same PAW files. A threshold shift is the vacuum step of a blank, which is the same stack with a layer of HfO₂, less this stack's.", "check_against_measurements": "This method missed its check: for six elements, differences between mean shifts were 0.32 V off, where 0.25 was allowed and predicting no change gives 0.44. That supports a large change's direction, and not its size. The other quantities are unchecked. No measured shift was compared for Ga. No measured shift was compared for Po.", "limits": "There is no silicon channel, gate metal or fixed charge, and the layer was put at the interface by hand. The potentials have no explicit long-range electrostatics. PET-MAD's energies favour large dipoles more than r²SCAN's do, so it probably exaggerates differences between layers. The slab's free faces can set its gap. The melt's height is fixed by an assumed volume for each oxide, which the added thickness mostly repeats.", "note": "This is one small glass. Its step scatters from glass to glass by 0.6 to 1.2 V, depending on the layer, so only the mean of many is a prediction. A state's shares are as the DFT code divides it among the atoms, and another division would give other shares.", "zero_of_the_shifts": "The blank only adds HfO₂ to HfO₂, which should shift nothing, yet its vacuum step lies 0.26 ± 0.05 V from that of the stack with no layer, for an unknown cause. So the zero of these shifts is unsure by about that much, and those from the blank were mostly more negative than the measured ones.", "threshold_shift_of_all_cells_V": {"mean": -0.705, "standard_error": 0.066, "cells": 123, "mean_from_the_stack_with_no_layer": -0.446}, "r2SCAN": {"vacuum_step_hafnia_less_silica_eV": -0.471, "slab_gap_eV": 2.392, "highest_filled_state_shares": {"Si": 0.0, "O": 0.95, "Hf": 0.05, "Po": 0.0, "Ga": 0.0}, "lowest_empty_state_shares": {"Si": 0.02, "O": 0.46, "Hf": 0.01, "Po": 0.5, "Ga": 0.01}, "threshold_shift_V": -1.621, "largest_force_left_eV_per_angstrom": 0.094, "dopants": {"Ga": {"effective_coordination_number": 4.34, "oxygen_bond_angstrom": 1.887, "share_of_its_oxygens_on_Si": 0.38, "share_of_its_oxygens_on_Hf": 0.38}, "Po": {"effective_coordination_number": 3.63, "oxygen_bond_angstrom": 2.083, "share_of_its_oxygens_on_Si": 0.3, "share_of_its_oxygens_on_Hf": 0.5}}, "Si_O_Si_bridges": 43, "oxygens_on_one_Si": 10, "O_O_bonds": 0}, "structure_from_the_learned_potentials": {"cell_angstrom": [10.5, 10.5, 29.0], "elements": "Si O Si Si Si O O O O Si O O Si O O O O O Si O O Si O O Si Si O Si O Si O O O O Si O O Si O Si O O O Si Si O Si Si Si O Si O O O Si O O O O O O O O Si O O O O O Si O O O Hf Hf Hf Hf Hf Hf O Hf O Hf O O O O O Hf Hf O O O O Hf O O O Hf O O O O O Hf O O O O Hf Hf Hf Hf O O O O O O O O Hf O Hf O O O Hf O O O O Hf O O O O Hf O Hf O O Hf O Po O O O Po O O Ga Ga O O O O O O O Po O Po O O Po Po", "tags": "11110110001110111110001100100110001001000111100100111100011001000011011112122121111121212221122221111212121121221211221111211221112211222222122211111111111111111111111", "positions_angstrom": [[9.422, 7.359, 12.013], [9.143, 8.52, 13.076], [5.897, 7.933, 11.638], [2.432, 7.54, 9.289], [8.864, 7.868, 6.219], [0.272, 0.12, 11.728], [1.816, 6.484, 10.317], [5.533, 2.681, 6.557], [7.373, 4.471, 5.917], [2.384, 2.802, 8.772], [4.31, 8.176, 11.482], [9.386, 4.318, 10.126], [4.396, 6.179, 13.387], [10.433, 10.126, 8.447], [4.874, 10.4, 10.431], [8.96, 1.098, 9.775], [9.253, 7.705, 10.383], [3.211, 1.645, 9.521], [7.991, 7.447, 9.351], [9.747, 3.645, 5.268], [7.304, 3.575, 8.361], [9.928, 2.061, 5.648], [5.723, 6.463, 12.372], [0.112, 8.68, 18.263], [4.35, 5.27, 8.676], [6.373, 3.944, 7.067], [2.643, 9.053, 9.825], [0.784, 9.171, 7.435], [3.167, 4.187, 8.557], [1.595, 6.01, 11.817], [0.982, 4.525, 11.818], [6.188, 0.344, 5.538], [8.029, 0.079, 7.383], [1.421, 7.861, 8.121], [0.126, 3.586, 10.825], [2.064, 2.247, 7.309], [4.922, 0.519, 7.89], [5.402, 3.517, 10.982], [10.311, 8.581, 6.298], [8.949, 4.845, 6.049], [3.718, 6.763, 8.756], [0.488, 7.022, 12.402], [8.491, 6.104, 12.401], [8.461, 4.6, 8.873], [4.733, 1.121, 9.394], [1.906, 10.106, 6.752], [2.13, 1.106, 6.176], [9.439, 1.02, 11.354], [5.07, 1.144, 6.39], [5.334, 5.141, 7.408], [1.482, 0.309, 12.815], [6.344, 8.983, 12.836], [5.682, 2.306, 9.908], [7.61, 5.898, 9.278], [7.746, 10.481, 5.777], [3.649, 1.097, 5.592], [9.071, 6.394, 5.544], [5.046, 4.858, 10.096], [4.298, 7.388, 14.449], [9.815, 1.931, 7.277], [0.899, 1.515, 5.177], [1.322, 10.017, 14.203], [9.45, 4.824, 7.606], [9.256, 0.728, 8.216], [8.181, 7.773, 7.704], [7.981, 8.925, 5.338], [0.012, 3.284, 18.422], [6.641, 3.797, 11.937], [8.751, 1.072, 5.06], [3.63, 9.546, 10.976], [6.733, 8.065, 10.257], [1.054, 3.002, 9.652], [2.126, 8.995, 19.6], [7.068, 9.162, 23.51], [3.604, 5.016, 19.776], [8.818, 6.577, 22.412], [5.315, 1.326, 22.409], [6.944, 5.09, 19.816], [5.315, 6.575, 22.413], [7.059, 6.463, 18.148], [8.893, 7.563, 18.502], [0.254, 4.497, 15.854], [7.168, 5.04, 13.422], [1.573, 7.28, 16.351], [1.814, 10.456, 23.88], [8.708, 6.34, 20.225], [0.07, 5.169, 21.932], [1.792, 6.291, 20.293], [0.067, 9.164, 23.511], [1.815, 6.576, 22.416], [0.063, 10.418, 21.927], [1.781, 1.051, 20.26], [2.943, 5.955, 12.706], [3.564, 10.413, 21.925], [0.067, 3.912, 23.513], [7.067, 2.439, 22.121], [1.814, 2.762, 23.937], [5.302, 6.236, 20.342], [7.135, 10.094, 19.695], [5.442, 8.614, 16.51], [7.018, 10.243, 14.986], [8.818, 8.013, 23.938], [8.822, 1.062, 20.152], [5.315, 10.454, 23.882], [8.664, 2.459, 18.647], [0.067, 7.694, 22.121], [5.258, 3.771, 20.127], [4.563, 1.257, 14.391], [8.814, 10.455, 23.886], [3.76, 10.156, 19.845], [8.817, 1.326, 22.411], [3.567, 9.162, 23.51], [0.147, 10.053, 19.805], [1.816, 8.016, 23.94], [5.4, 9.115, 19.628], [7.853, 9.262, 17.863], [7.068, 10.412, 21.926], [3.565, 7.688, 22.124], [3.471, 6.338, 18.248], [8.85, 8.986, 20.109], [6.921, 6.327, 15.044], [5.266, 2.389, 18.69], [0.066, 2.446, 22.118], [1.855, 2.288, 18.562], [0.037, 6.126, 18.396], [7.067, 7.689, 22.122], [8.813, 5.204, 23.883], [1.725, 7.288, 18.473], [6.932, 3.605, 18.294], [8.671, 2.11, 16.562], [5.316, 2.762, 23.935], [3.562, 5.161, 21.93], [0.052, 4.788, 19.868], [8.704, 3.856, 20.101], [7.064, 5.163, 21.927], [3.565, 2.439, 22.122], [5.314, 5.203, 23.885], [3.565, 3.91, 23.513], [8.818, 2.763, 23.939], [1.813, 1.328, 22.408], [6.952, 1.044, 18.125], [5.316, 8.013, 23.936], [7.066, 3.91, 23.511], [1.816, 5.205, 23.892], [0.032, 6.535, 15.304], [0.226, 0.759, 18.218], [4.95, 4.799, 14.032], [9.927, 2.508, 11.776], [9.934, 2.777, 15.088], [1.751, 1.889, 13.11], [3.624, 0.944, 18.314], [7.998, 9.819, 13.443], [7.95, 0.132, 16.623], [1.417, 1.833, 16.262], [3.604, 3.48, 18.186], [9.109, 7.235, 16.438], [9.535, 10.383, 15.583], [5.394, 1.112, 20.285], [1.871, 3.784, 19.99], [4.086, 3.04, 11.862], [0.922, 10.306, 16.294], [2.867, 10.239, 12.18], [5.649, 6.538, 16.585], [8.208, 0.666, 12.3], [8.372, 3.874, 14.393], [5.039, 9.48, 14.674], [3.498, 2.812, 13.814]]}, "structure_after_r2SCAN": {"cell_angstrom": [10.5, 10.5, 29.0], "elements": "Si O Si Si Si O O O O Si O O Si O O O O O Si O O Si O O Si Si O Si O Si O O O O Si O O Si O Si O O O Si Si O Si Si Si O Si O O O Si O O O O O O O O Si O O O O O Si O O O Hf Hf Hf Hf Hf Hf O Hf O Hf O O O O O Hf Hf O O O O Hf O O O Hf O O O O O Hf O O O O Hf Hf Hf Hf O O O O O O O O Hf O Hf O O O Hf O O O O Hf O O O O Hf O Hf O O Hf O Po O O O Po O O Ga Ga O O O O O O O Po O Po O O Po Po", "tags": "11110110001110111110001100100110001001000111100100111100011001000011011112122121111121212221122221111212121121221211221111211221112211222222122211111111111111111111111", "positions_angstrom": [[9.429, 7.418, 11.922], [9.26, 8.538, 13.043], [5.933, 7.922, 11.611], [2.4, 7.48, 9.286], [8.864, 7.868, 6.219], [0.307, 0.14, 11.599], [1.761, 6.33, 10.199], [5.533, 2.681, 6.557], [7.373, 4.471, 5.917], [2.384, 2.802, 8.772], [4.343, 8.215, 11.527], [9.383, 4.308, 10.12], [4.359, 6.189, 13.294], [10.433, 10.126, 8.447], [4.867, 10.361, 10.367], [8.928, 1.112, 9.753], [9.256, 7.791, 10.309], [3.218, 1.651, 9.522], [7.981, 7.458, 9.324], [9.747, 3.645, 5.268], [7.304, 3.575, 8.361], [9.928, 2.061, 5.648], [5.682, 6.43, 12.27], [-0.012, 8.756, 17.949], [4.35, 5.27, 8.676], [6.373, 3.944, 7.067], [2.577, 8.955, 9.919], [0.784, 9.171, 7.435], [3.167, 4.187, 8.557], [1.568, 5.952, 11.731], [0.933, 4.482, 11.846], [6.188, 0.344, 5.538], [8.029, 0.079, 7.383], [1.421, 7.861, 8.121], [0.104, 3.553, 10.819], [2.064, 2.247, 7.309], [4.922, 0.519, 7.89], [5.409, 3.515, 10.998], [10.311, 8.581, 6.298], [8.949, 4.845, 6.049], [3.718, 6.763, 8.756], [0.489, 7.014, 12.26], [8.406, 6.229, 12.264], [8.461, 4.6, 8.869], [4.739, 1.125, 9.389], [1.906, 10.106, 6.752], [2.13, 1.106, 6.176], [9.426, 0.995, 11.318], [5.07, 1.144, 6.39], [5.334, 5.141, 7.408], [1.49, 0.345, 12.712], [6.449, 8.917, 12.806], [5.692, 2.292, 9.933], [7.628, 5.902, 9.285], [7.746, 10.481, 5.777], [3.649, 1.097, 5.592], [9.071, 6.394, 5.544], [5.062, 4.839, 10.079], [4.211, 7.435, 14.292], [9.815, 1.931, 7.277], [0.899, 1.515, 5.177], [1.305, 10.011, 14.068], [9.45, 4.824, 7.606], [9.256, 0.728, 8.216], [8.181, 7.773, 7.704], [7.981, 8.925, 5.338], [-0.084, 3.368, 18.089], [6.638, 3.797, 11.97], [8.751, 1.072, 5.06], [3.633, 9.534, 10.958], [6.707, 8.063, 10.197], [1.053, 2.983, 9.658], [2.027, 9.08, 19.236], [6.965, 9.214, 23.186], [3.509, 5.077, 19.461], [8.715, 6.63, 22.088], [5.212, 1.378, 22.085], [6.85, 5.133, 19.507], [5.212, 6.627, 22.089], [6.934, 6.54, 17.864], [8.779, 7.608, 18.185], [0.529, 4.509, 15.56], [7.164, 5.147, 13.381], [1.463, 7.444, 16.041], [1.711, 10.509, 23.556], [8.633, 6.373, 19.891], [-0.032, 5.221, 21.608], [1.697, 6.354, 19.959], [-0.036, 9.217, 23.187], [1.712, 6.628, 22.092], [-0.04, 10.47, 21.603], [1.645, 1.115, 19.912], [2.926, 5.917, 12.584], [3.461, 10.466, 21.601], [-0.036, 3.964, 23.189], [6.964, 2.491, 21.797], [1.711, 2.815, 23.613], [5.198, 6.28, 19.999], [7.008, 10.136, 19.416], [5.245, 8.763, 16.293], [6.88, 10.369, 14.826], [8.715, 8.066, 23.614], [8.722, 1.102, 19.851], [5.212, 10.507, 23.558], [8.591, 2.509, 18.35], [-0.036, 7.747, 21.797], [5.152, 3.815, 19.803], [4.51, 1.344, 14.38], [8.711, 10.507, 23.562], [3.656, 10.23, 19.526], [8.714, 1.379, 22.087], [3.464, 9.214, 23.186], [-0.017, 10.125, 19.515], [1.713, 8.068, 23.616], [5.278, 9.169, 19.296], [7.739, 9.309, 17.572], [6.965, 10.464, 21.602], [3.462, 7.74, 21.8], [3.372, 6.401, 17.908], [8.73, 9.02, 19.817], [6.764, 6.486, 14.873], [5.171, 2.456, 18.368], [-0.037, 2.498, 21.794], [1.762, 2.365, 18.25], [-0.041, 6.19, 18.059], [6.964, 7.741, 21.798], [8.71, 5.256, 23.559], [1.635, 7.368, 18.167], [6.843, 3.668, 17.971], [8.632, 2.174, 16.25], [5.213, 2.815, 23.611], [3.46, 5.214, 21.606], [-0.051, 4.859, 19.546], [8.615, 3.894, 19.792], [6.961, 5.215, 21.603], [3.462, 2.492, 21.798], [5.211, 5.256, 23.561], [3.462, 3.963, 23.189], [8.715, 2.815, 23.615], [1.71, 1.38, 22.083], [6.859, 1.111, 17.838], [5.214, 8.066, 23.612], [6.964, 3.962, 23.187], [1.713, 5.258, 23.568], [-0.02, 6.523, 15.077], [-0.014, 0.821, 17.899], [4.881, 4.822, 14.004], [9.882, 2.487, 11.765], [9.992, 2.886, 14.883], [1.729, 1.922, 13.026], [3.504, 1.008, 17.982], [8.134, 9.817, 13.543], [7.837, 0.239, 16.406], [1.285, 1.841, 15.994], [3.507, 3.55, 17.846], [9.019, 7.234, 16.134], [9.366, 10.346, 15.28], [5.29, 1.161, 19.952], [1.776, 3.845, 19.663], [4.074, 3.061, 11.861], [0.748, 10.294, 16.098], [2.918, 10.321, 12.132], [5.468, 6.691, 16.396], [8.235, 0.593, 12.281], [8.572, 4.266, 14.387], [4.992, 9.567, 14.424], [3.432, 2.877, 13.782]]}, "run_times": ["melt and quench of 2 cells with the learned potential PET-MAD, 64 runs (167 atoms): 2,151 to 11,276 s each on 4 vCPUs (AMD EPYC, Intel Xeon).", "r²SCAN relaxation, 127 runs (167 atoms): 520 to 3,984 s each on 16 vCPUs (AMD EPYC, Intel Xeon).", "HSE06 single point, 4 runs (167 atoms): 663 to 1,108 s each on 16 vCPUs (AMD EPYC, Intel Xeon)."]}